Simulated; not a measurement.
{"formula": "Ba2US6", "space_group": "P4_2/nmc", "property": "pair of antisites", "of": {"defect": "Ba and U on each other's sites", "charge": 0}, "method": {"name": "r²SCAN+rVV10 supercell, relaxed in a fixed cell", "program": "dft", "known_error": "It wasn't checked against measurement; in our tests larger cells changed it by up to 0.52 eV, and may change it by more where the two atoms aren't neighbours or leave their sites."}, "notes": ["Two nearby atoms of unlike elements, from among Ba and U, were exchanged in a ferromagnetic supercell of 72 atoms that repeats every 10.9 Å, and all atoms were relaxed in the fixed cell.", "Only the neutral defect was calculated, though in a crystal with a gap a charged one may cost less.", "The values leave out spin–orbit coupling.", "The remaining notes are on the crystal's structure and ground state.", "A partly filled 5f shell has several states in r²SCAN, and a calculation can end in one that is up to 0.1 eV per atom above the lowest, with another gap and another ranking of the magnetic orders.", "The ground state's moments on uranium are the spins alone, without the orbital moments that spin–orbit coupling brings. The real moments on uranium, and their order, may be quite different, or they may vanish.", "r²SCAN puts the filled 5f levels of uranium too high and the empty ones too low, so the real gap may be much wider than r²SCAN's.", "With spin–orbit coupling a gap in r²SCAN+rVV10 is usually too narrow, so it needn't be nearer the real one than the gap without.", "r²SCAN+rVV10 can choose the wrong magnetic order, or give one to a crystal that really has none."], "caution": "The crystal's structure or ground state is in some doubt; see the notes after the results.", "structure": {"origin_choice": 2, "cell": {"a": 5.444, "c": 15.74}, "sites": [["Ba", "4c", 0.75, 0.25, 0.116], ["U", "2a", 0.75, 0.25, 0.75], ["S", "4d", 0.25, 0.25, 0.2274], ["S", "8g", 0.25, 0.559, 0.4166]], "relaxed_in": "r²SCAN+rVV10", "starting_structure": "a measured one from the Crystallography Open Database"}, "values": {"energy_to_exchange_two_nearby_atoms_eV": 2.39}, "ground_state": {"method": "r²SCAN+rVV10", "program": "dft", "energy_above_hull_meV_per_atom": 0, "magnetic_order": "ferromagnetic", "kind_of_order_is_decided_in_this_method": false}, "notes_on_the_results": {"notes": ["The cheapest pair is Ba–U (4.40 Å), whose exchange takes 2.39 eV.", "The mean distance to the atoms that were nearest to each site goes from 3.26 to 2.89 Å with U on Ba's site (8 S, which end at 2.74 to 3.08 Å) and from 2.78 to 3.03 Å with Ba on U's site (8 S, which end at 2.95 to 3.17 Å). The distances that shorten by 0.4 Å or more, to under 3.6 Å, are 3 S–U from 3.24 to 2.79 Å, 1 S–U from 3.30 to 2.87 Å and 1 S–S from 3.33 to 2.18 Å. In all, 2 S move by 0.6 to 0.7 Å.", "The exchanged atoms' moments: U +2.1 μB, against +1.9 on its own site. Each is counted in a sphere whose size follows the atom's shortest bond, so part of a change can come from that. It changes the crystal's net moment by −2.00 μB. The crystal's gap in r²SCAN+rVV10 is 0.45 eV, and the swap leaves 7.0 empty states in it, about 0.2 eV above the valence band.", "The final run's finer k-points lowered the swap's energy by 0.10 eV, which is included. The swap is set against the supercell relaxed without it, which lies 0.16 eV under the undistorted crystal. A learned potential (PET-OMat) gave DFT its first guesses. It also pushed the atoms around this pair to look for other minima, and the lowest that it reached in that way led DFT to the form that counts. Also relaxed: Ba–U (4.38 Å), 0.03 eV higher; Ba–U (4.40 Å) from its first guess, 0.10 eV higher.", "The remaining notes are on the crystal's structure and ground state.", "The magnetic order is undecided, since the lowest states are too close to rank with confidence.", "A distortion to a lower symmetry strains the crystal by up to 0.5% and shifts atoms by up to 0.02 Å, which is averaged out in the structure that is given."]}, "run_times": {"this_property": ["The learned potential PET-OMat, relaxations of a supercell with an antisite pair (72 atoms, 2 defect positions): 57 s on 16 vCPUs (Intel Xeon).", "r²SCAN+rVV10 relaxation in a fixed cell, 4 runs (72 atoms, 12 k-points, spin-polarised): from 2.8 min (6 steps) to 8.0 min (10 steps) on 16 vCPUs (AMD EPYC), summing to 20 min.", "r²SCAN+rVV10 single point, 11 runs (spin-polarised): from 7 s (18 atoms, 48 k-points) to 7.4 min (72 atoms, 12 k-points) on 16 vCPUs, summing to 32 min.", "Together these used 14 vCPU-hours.", "Its runs, timed or not, include those on the perfect crystal."]}}